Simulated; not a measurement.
{"material": "amorphous In₇₉Ga₂₁ oxide", "family": "amorphous oxide semiconductors", "design": {"base": "In", "second": "Ga", "second_percent": 21, "third": null, "third_percent": 0, "fourth": null, "fourth_percent": 0}, "nominal_atomic_percent": {"Ga": 8.4, "In": 31.6, "O": 60.0}, "method": "The learned potential PET-MAD-S 1.6 cooled 6 melts of about 100 atoms (starting temperature 3300 to 4000 K) at 73 to 89 K/ps, with its pressure corrected to DFT's, to 45% of their starting temperature, and then to 300 K in a few ps. r²SCAN+rVV10 then relaxed each glass's atoms and volume at 0 K. Springs kept the hot anions from pairing. So fast a quench leaves more disorder than a real glass has, and the composition may really crystallise or unmix. VASP then calculated the cells in r²SCAN+rVV10 at one k-point, without spin. A cell counts as relaxed if no force is over 0.15 eV/Å. A learned potential proposes how the ions follow a strain or a field, and directions in which it slides are pinned. That can leave one cell's modulus a fifth too high. The moduli are Voigt's averages, an upper bound. Neighbours are counted within 1.32 times the cation's usual distance to its three nearest anions, and their means are over the cations. The mean bond length averages each kind of bond's median. The formation energy is from the elements' crystals and molecules, whose runs had their own cutoff and k-meshes, with no correction. The electrons' responses are plain r²SCAN's. ε∞ is from our DFT code, by perturbation theory on a 3×3×3 mesh, with the cells as VASP had relaxed them. The ions' part of κ is VASP's, with Born charges from a finite field at one k-point. The spectrum is VASP's, of independent electrons on a 3×3×3 mesh, with the empty bands raised by HSE06's shift. Tauc's line is fitted where α is 30,000 to 200,000 per cm, and no gap is given where it ends well below the cells' lowest transitions. The index is at 633 nm, from our DFT code's ε∞, with that spectrum's dispersion.", "check_against_measurements": {"summary": "Against measurements on dense films and bulk glasses of oxides and oxynitrides, this method's mean error, and its root-mean-square error in a change, were: density 1% low and 5% (45 cases); Young's modulus 18% low and 21% (29 cases); index 1% high and 3% (34 cases); dielectric constant κ 3% low and 37% (76 cases); Tauc gap 13% low and 23% (31 cases, and 1 with no value). Over amorphous materials of all sorts, they were 1% high and 2% for 50 bond lengths, and 1% high and 13% for 53 coordination numbers. No formation energy or thermal conductivity was compared. Those cases had ε∞ from VASP's finite field at one k-point, so the index and κ with our DFT code's ε∞ haven't been compared with measurements.", "properties": {"density": {"bar": "met", "least_change_taken_as_resolved": "12%"}, "Young's modulus": {"bar": "missed, with an error in a change of 21% (23% among films), against a bar of 11% and 64% for predicting no change", "least_change_taken_as_resolved": "26%"}, "refractive index": {"bar": "missed, with an error in a change of 4.1% among films, against a bar of 3.5% and 19% for predicting no change", "least_change_taken_as_resolved": "7%"}, "dielectric constant κ": {"bar": "missed, with an error in a change of 37% (45% among films), against a bar of 15% and 90% for predicting no change", "least_change_taken_as_resolved": "57%"}, "mean bond length": {"bar": "missed, with an error in a change of 2.7% among films, against a bar of 2% and 22% for predicting no change", "least_change_taken_as_resolved": "4%"}, "mean coordination number": {"bar": "missed, with an error in a change of 13% (15% among films), against a bar of 10% and 69% for predicting no change", "least_change_taken_as_resolved": "17%"}}}, "density_g_per_cm3": {"mean": 6.68, "standard_error": 0.024, "cells": 6}, "youngs_modulus_gpa": {"mean": 109.003, "standard_error": 1.876, "cells": 6}, "refractive_index": {"mean": 2.164, "standard_error": 0.009, "cells": 4}, "static_dielectric_constant": {"mean": 16.452, "standard_error": 1.051, "cells": 4}, "mean_coordination": {"mean": 5.488, "standard_error": 0.027, "cells": 6}, "mean_bond_length_angstrom": {"mean": 2.119, "standard_error": 0.001, "cells": 6}, "formation_energy_ev_per_atom": {"mean": -1.834, "standard_error": 0.003, "cells": 6}, "reuss_lower_bound_on_youngs_modulus_gpa": 97.111, "neighbours": {"Ga": {"O": {"number": 4.7, "median_distance_angstrom": 1.919}}, "In": {"O": {"number": 5.695, "median_distance_angstrom": 2.163}}, "O": {"Ga": {"number": 0.653, "median_distance_angstrom": 1.919}, "In": {"number": 3.006, "median_distance_angstrom": 2.163}}}, "notes_on_the_results": {"remarks": ["HSE06's highest filled and lowest empty levels at Γ, which may be a defect's, lie 2.32, 2.21, 2.22, 2.13 eV apart in the cells. It puts the six levels on each side of the gap 1.09 eV further apart, on average, than r²SCAN does.", "No Tauc gap is given, since the fitted line ends below the cells' lowest transitions.", "The cells' own indices are 2.156, 2.159, 2.189, 2.153, and those cells' mean density is 6.668 g/cm³."]}, "run_times": ["melt and quench on the learned potential PET-MAD-S 1.6, 4 runs (100 atoms): 2,100 to 4,160 s each on 16 vCPUs (AMD EPYC, Intel Xeon).", "r²SCAN response to a field in our DFT code, 4 runs (100 atoms): 27 to 30 s each on one H100."]}